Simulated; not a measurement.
{"formula": "Y12Pd6Al", "space_group": "Im-3", "property": "plasma frequency and Fermi velocity", "method": {"name": "r²SCAN", "program": "The DFT code and BoltzTraP2 26.3.1", "known_error": "In our tests on 28 metals, its plasma frequencies missed the measured ones by 13% in the median and were mostly too high, most of all in the magnets Fe and FeSn, at 1.7 and 2.6 times the measured."}, "notes": ["BoltzTraP2 interpolated the bands from 176 irreducible k-points. The sums over the Fermi surface are at 300 K, without spin–orbit coupling. The plasma frequency is Drude's, unscreened. All electrons are taken to have one mean free path λ, which isn't calculated. Correlations that make electrons heavier are left out."], "structure": {"cell": {"a": 9.945}, "sites": [["Y", "24g", 0, 0.1822, 0.2973], ["Pd", "12e", 0.1369, 0, 0.5], ["Al", "2a", 0, 0, 0]], "relaxed_in": "r²SCAN", "starting_structure": "a calculated one from the Alexandria database"}, "values": {"plasma_frequency_eV": 1.43, "rms_fermi_velocity_1e5_m_per_s": 1.62, "resistivity_times_mean_free_path_1e-16_ohm_m2": 40.9}, "ground_state": {"method": "r²SCAN", "program": "dft", "energy_above_hull_meV_per_atom": 25, "magnetic_order": "none"}, "notes_on_the_results": {"notes": ["On their own k-mesh, these sums have 0.77 states per eV and atom at the Fermi level."]}, "run_times": {"this_property": ["r²SCAN single point with band energies, 7 runs (19 atoms, 5×5×5 k-mesh): from 9 s (bands at 18 k-points) to 48 s (bands at 320 k-points) on 16 vCPUs, summing to 3.4 min.", "BoltzTraP2, band interpolation and Boltzmann transport, 4 runs (19 atoms, 9 bands): from 3 s (18 irreducible k-points) to 4 s (176 irreducible k-points) on 4 vCPUs, summing to 14 s.", "Together these used 55 vCPU-minutes."]}}